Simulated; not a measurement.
{"formula": "TlYGeBr6", "space_group": "P312", "property": "electric field gradients and quadrupole couplings", "method": {"name": "r²SCAN+rVV10", "program": "dft", "known_error": "In our tests on 74 crystals, 83 quadrupole couplings of various elements lay typically 10% from the measured ones, and within 25% four times in five, though small ones can be far off."}, "notes": ["The gradients are for atoms at rest. Vzz is the tensor's principal value of largest size. A coupling is the size of eQVzz/h, for the isotope's tabulated quadrupole moment Q (Stone, IAEA, INDC(NDS)-0833, 2021).", "Spin–orbit coupling is left out, which can move the gradients at and beside Tl. In our tests it moved some heavy elements' by next to nothing, and Bi's in Bi₂Se₃ by over half.", "We haven't compared a gradient at Tl with measurement, so the known error doesn't cover it.", "The remaining notes are on the crystal's structure and ground state.", "The gap of a halide in r²SCAN+rVV10 is typically 25 to 35% too narrow, by our tests.", "With spin–orbit coupling a gap in r²SCAN+rVV10 is usually too narrow, so it needn't be nearer the real one than the gap without."], "values": {"sites": {"Tl": {"Vzz_1e21_V_per_m2": -0.174, "asymmetry": 0.0}, "Y": {"Vzz_1e21_V_per_m2": -0.021, "asymmetry": 0.0}, "Ge": {"Vzz_1e21_V_per_m2": -0.29, "asymmetry": 0.0, "isotope": "73Ge", "quadrupole_coupling_size_MHz": 1.38, "highest_NQR_line_MHz": 0.23}, "Br": {"Vzz_1e21_V_per_m2": -13.3, "asymmetry": 0.72, "Vzz_axis": "at 82° to its shortest bond (to Y)", "isotope": "79Br", "quadrupole_coupling_size_MHz": 99.3, "highest_NQR_line_MHz": 53.8}}}, "structure": {"cell": {"a": 7.232, "c": 6.89}, "sites": [["Tl", "1a", 0, 0, 0], ["Y", "1d", "1/3", "2/3", 0.5], ["Ge", "1f", "2/3", "1/3", 0.5], ["Br", "6l", -0.0001, 0.3721, 0.2658]], "relaxed_in": "r²SCAN+rVV10", "starting_structure": "a calculated one from the Alexandria database"}, "ground_state": {"method": "r²SCAN+rVV10", "program": "dft", "energy_above_hull_meV_per_atom": 29, "magnetic_order": "none"}, "notes_on_the_results": {"notes": ["By Löwdin's projections, Br's p orbital along the axis of Vzz holds 1.89 electrons, and the two across it 1.73 each on average. These counts move charge from anions to cations, so they compare only between sites with like neighbours, and to about 0.03 electron. In our tests an imbalance of under 0.2 electron followed the gradient poorly."]}, "run_times": {"this_property": ["r²SCAN+rVV10 single point with electric field gradients (9 atoms, 150 k-points): 19 s on 4 vCPUs (Intel Xeon).", "r²SCAN+rVV10 single point (9 atoms, 150 k-points): 31 s on 4 vCPUs (Intel Xeon).", "Together these used 3.3 vCPU-minutes."]}}